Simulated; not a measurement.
{"formula": "LaTiNbO6", "space_group": "C2", "property": "core-level shift in X-ray photoemission", "of": {"line": "Ti 2p", "reference": "titanium, in space group 194"}, "method": {"name": "r²SCAN without spin–orbit coupling, with a core electron taken out of one atom in a supercell of 54 atoms, and the valence electrons relaxed (ΔSCF). Our own script subtracts the reference crystal's result", "program": "VASP 6.6.1, with our DFT code and pydefect 0.10.1 for a charged supercell's images", "known_error": "In our tests on 16 lines of oxides with a gap, 11 shifts were 0.4 to 1.5 eV above the measured ones, by 1.1 on average, and the others, which were Ti's and those of the narrow-gap Bi₂O₂Se, were up to 0.8 below them."}, "notes": ["The hole leaves the supercell charged. The screening part includes a correction of +0.49 eV for its periodic images, with the electrons' permittivity of 4.1 to 5.2 that our DFT code gives in r²SCAN.", "Counted from the valence band's top, as the known error's measurements of such crystals are too, a shift tells as much of that top as of the atom's charge. Counted from the Fermi level, as most spectra are, the line would lie higher by up to that top's real distance from the conduction band. The top is r²SCAN's, whose error differs between kinds of state, so a small shift between two crystals with unlike tops may be the functional's.", "A positive shift is a higher binding energy than the reference's. The initial-state part is from the level's depth in the ground state, and the screening part is positive where the hole is screened less well than in the reference. Satellites, vibrations and surfaces are left out.", "The level's depth is from the crystal's own cell, and the screening part from two runs of the supercell with the same settings, with the hole and without. There the hole's atom is a species of its own, and the others may have softer PAW files.", "The reference was calculated at its measured structure.", "The remaining notes are on the crystal's structure and ground state.", "In a wide-gap oxide of Ti, V, Nb, Ta, Mo or W, the gap in r²SCAN is typically 0 to 15% below the measured edge of absorption, by our tests."], "structure": {"cell": {"a": 11.191, "b": 8.858, "c": 5.273, "beta": 115.06}, "sites": [["La", "2a", 0, 0, 0], ["La", "2b", 0, 0.3796, 0.5], ["Ti", "4c", 0.236, 0.6059, 0.2023], ["Nb", "4c", 0.2304, 0.77, 0.6955], ["O", "4c", 0.1411, 0.6063, 0.7931], ["O", "4c", 0.1406, 0.1498, 0.4041], ["O", "4c", 0.141, 0.2279, 0.9029], ["O", "4c", 0.1406, 0.7678, 0.2865], ["O", "4c", 0.1404, 0.9343, 0.7724], ["O", "4c", 0.1462, 0.4467, 0.2785]], "relaxed_in": "r²SCAN", "starting_structure": "a calculated one from the Materials Project"}, "values": {"binding_energy_from_the_valence_band_top_eV": 455.06, "binding_energy_shift_eV": 1.26, "initial_state_part_eV": -0.65, "screening_part_eV": 1.91, "counted_from": "the valence band's top", "reference_counted_from": "the Fermi level"}, "ground_state": {"method": "r²SCAN", "program": "our DFT code", "energy_above_hull_meV_per_atom": 14, "magnetic_order": "none"}, "notes_on_the_results": {"notes": ["The remaining notes are on the crystal's structure and ground state.", "The crystal lies 14 meV per atom above another structure of this formula, one from the Materials Project in space group Pna2_1."]}, "run_times": {"this_property": ["Our DFT code, r²SCAN DFPT permittivity and Born charges with their ground state (18 atoms, 45 k-points, further k-points of its own for the field's response): 12 s on 16 vCPUs (AMD EPYC).", "pydefect, image-charge correction: 3 s on 4 vCPUs (AMD EPYC).", "Its runs, timed or not, include those on its reference."]}}